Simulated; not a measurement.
{"material": "amorphous Al₄₉Zr₂₀K₁₇B₁₄ oxide", "nominal_atomic_percent": {"Al": 20.16, "B": 5.76, "K": 7.0, "O": 58.85, "Zr": 8.23}, "how_its_cells_were_made": "The learned potential PET-MAD-S 1.6 cooled 6 melts of about 100 atoms (starting temperature 3500 to 4500 K) at 96 to 120 K/ps, with its pressure corrected to DFT's, to 45% of their starting temperature, and then to 300 K in a few ps. VASP, in r²SCAN+rVV10 without spin, then relaxed each glass's atoms and volume at 0 K. Springs kept the hot anions from pairing. So fast a quench leaves more disorder than a real glass has, and the composition may really crystallise or unmix.", "cell": "Number 1 of 6. One cell's values scatter about the glass's.", "atoms_in_the_cell": {"Al": 21, "B": 6, "K": 7, "O": 60, "Zr": 8}, "structure": {"method": "A learned potential's quench, last relaxed in r²SCAN+rVV10 by our DFT code.", "cubic_cell_side_angstrom": 11.054, "positions_angstrom": {"Al": [[3.62, 2.67, 4.05], [2.83, 8.94, 4.42], [8.04, 4.05, 2.44], [4.84, 0.08, 10.99], [4.53, 7.7, 5.76], [10.86, 3.45, 9.57], [9.41, 1.93, 7.33], [9.17, 9.47, 3.05], [8.49, 4.13, 11.05], [5.23, 0.03, 5.59], [10.99, 9.22, 5.47], [4.88, 1.65, 8.64], [0.69, 10.57, 3.05], [10.94, 0.27, 9.68], [10.79, 6.62, 6.75], [6.5, 10.91, 2.66], [2.5, 1.57, 1.53], [8.39, 4.89, 8.13], [2.86, 3.61, 9.84], [6.22, 6.21, 0.38], [6.54, 7.8, 2.93]], "B": [[2.86, 0.85, 9.7], [10.56, 9.12, 8.06], [6.43, 8.97, 0.59], [0.56, 3.47, 0.93], [3.07, 9.85, 1.79], [1.63, 5.05, 8.05]], "K": [[9.51, 7.54, 10.59], [7.72, 11.0, 9.16], [3.31, 8.59, 9.2], [1.65, 1.21, 6.76], [10.38, 6.53, 2.93], [3.02, 5.98, 1.56], [7.9, 7.81, 6.21]], "O": [[10.2, 9.83, 9.17], [9.21, 2.93, 3.22], [4.25, 9.57, 5.5], [5.83, 7.34, 4.55], [3.66, 2.63, 2.31], [9.37, 4.53, 9.54], [6.69, 4.57, 10.87], [1.34, 9.9, 4.58], [8.2, 8.09, 3.16], [4.48, 1.5, 5.0], [8.69, 5.24, 1.31], [3.25, 1.28, 0.03], [10.04, 0.35, 0.1], [0.25, 9.77, 7.09], [1.28, 6.17, 7.4], [10.37, 1.8, 8.82], [7.98, 5.19, 3.85], [7.11, 5.93, 8.54], [6.12, 9.27, 1.99], [4.14, 3.94, 10.96], [9.55, 9.94, 4.74], [2.88, 4.97, 8.69], [9.35, 5.55, 6.81], [5.78, 1.6, 10.19], [7.43, 2.4, 5.04], [7.06, 7.79, 0.37], [5.62, 0.92, 7.14], [1.59, 0.28, 9.57], [10.17, 7.82, 7.96], [4.49, 4.02, 4.79], [5.78, 6.38, 2.15], [8.31, 11.05, 2.55], [10.09, 2.29, 5.71], [7.92, 2.65, 0.96], [3.08, 2.12, 8.88], [0.77, 3.98, 8.2], [3.1, 8.86, 2.7], [4.82, 7.07, 7.33], [4.87, 6.54, 10.33], [2.22, 10.98, 2.19], [10.73, 9.37, 2.31], [1.96, 2.55, 4.49], [3.03, 7.35, 5.0], [8.65, 0.47, 6.76], [10.68, 4.67, 4.71], [5.25, 3.41, 8.03], [1.3, 3.68, 10.71], [8.27, 3.26, 7.43], [6.67, 4.77, 5.93], [4.03, 0.05, 9.27], [0.83, 2.13, 1.55], [10.24, 3.2, 0.32], [3.7, 9.85, 0.63], [0.67, 4.4, 1.99], [10.78, 7.54, 5.3], [5.55, 0.82, 1.57], [6.57, 10.85, 4.44], [6.25, 3.78, 2.59], [10.69, 0.92, 3.39], [6.15, 9.9, 10.73]], "Zr": [[5.55, 2.87, 0.8], [9.6, 1.5, 1.53], [5.94, 5.24, 4.05], [8.76, 0.84, 4.8], [0.29, 3.16, 3.69], [5.17, 5.59, 8.63], [8.83, 4.11, 5.37], [5.8, 2.92, 6.15]]}}, "density": {"method": "The volume that VASP's r²SCAN+rVV10 gave after the learned potential's quench.", "known_error": "It was 4% from the measured density (root mean square) in 45 oxide glasses and dense films.", "g_per_cm3": 3.19}, "thermal_conductivity": {"method": "Calculated by the harmonic theory of Allen and Feldman, in r²SCAN+rVV10 without spin, by our plane-wave PAW DFT code. That relaxed the cell's atoms again at its volume, to 0.003 eV/Å, and found its force constants by perturbation theory, at 500 eV and Γ. They were interpolated to 4×4×4 wavevectors, with the long-ranged forces of the Born charges. A mode's diffusivity sums its couplings to the others by the heat flux, and we gave that sum's delta function a Gaussian's standard deviation of 1.3 meV, which is four spacings of the lower half of the modes. The modes have Bose–Einstein statistics, and the structure is frozen at every temperature. Anharmonicity, the long free paths of sound waves, any electrons' heat and a film's interfaces are left out.", "known_error": "It usually reads low, and it failed its check on films. For about 55 bulk oxide glasses at room temperature, it gave a median 0.8 of the measured value, and 0.65 to 1.1 for eight in ten. About a quarter of those were measured as diffusivities, which we multiplied by our own heat capacities. For 19 oxide and nitride films the median was 0.8 too, but that range was 0.5 to 1.6, and it predicted the changes between one laboratory's films no better than assuming none. In–Zn and In–Ga–Zn oxides read 0.45 to 0.75, and no oxide of Hf or Zr could be checked. Other temperatures are nearly unchecked, and the cold values can be much lower still, as Si₃N₄'s was at 100 K.", "at_300_k_w_per_m_k": 0.779, "along_x_y_and_z_at_300_k_w_per_m_k": [0.812, 0.664, 0.861], "by_temperature_w_per_m_k": {"100 K": 0.38, "150 K": 0.53, "200 K": 0.64, "250 K": 0.72, "300 K": 0.779, "400 K": 0.856, "500 K": 0.9, "600 K": 0.927}}, "dielectric_response": {"method": "Perturbation theory in r²SCAN+rVV10 by our DFT code, on a shifted 2×2×2 mesh, with the ions' part from the harmonic modes at Γ. One soft mode can dominate that part in a cell.", "known_error": "These weren't themselves checked against measurements. In 356 oxide cells both constants were a median 2% above those of a method in VASP, whose static constant erred by about 25% against measured oxides. That one was 1.6 to 1.8 times too high for five of nine films with much La or Zr, and only 0.4 to 0.6 of the four highest measured constants, those of Nb₂O₅, SrTa₂O₆, LaLuO₃ and a bismuth borate.", "electronic_dielectric_constant": 2.83, "static_dielectric_constant": 9.76, "mean_born_charges_e": {"Al": 2.67, "B": 2.18, "K": 1.24, "O": -1.87, "Zr": 4.27}}, "run_times": ["r²SCAN+rVV10 relaxation, perturbation theory with a field and Allen–Feldman sums in our DFT code (102 atoms): 377 s on 16 vCPUs (AMD EPYC)."]}